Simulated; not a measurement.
{"formula": "CsCeAgS3", "space_group": "Cmcm", "property": "band gap", "method": {"name": "HSE06, without phonons or spin–orbit coupling, but for the values that name the coupling", "program": "dft", "known_error": "In our three tests on gaps that end in an empty f level, HSE06 without spin–orbit coupling lay 0 to 1.1 eV above the measured optical gap."}, "notes": ["HSE06's band edges were sought on its k-mesh, at points where the ground state's bands lie at or near their edges, and where its own levels pointed to a narrower gap. So a place that symmetry doesn't fix is usually taken from those bands, and is only rough.", "The change that spin–orbit coupling makes to the gap is from HSE06 made self-consistent with it.", "Coordinates of k are in the reciprocal axes of the conventional cell.", "The remaining notes are on the crystal's structure and ground state.", "r²SCAN leaves the 4f electron of trivalent Ce at the Fermi level, which can make an insulator a metal. A partly filled 4f shell has several states in r²SCAN, and a calculation can end in one that is up to 0.1 eV per atom above the lowest."], "caution": "The crystal's structure or ground state is in some doubt; see the notes after the results.", "values": {"band_gap_eV": 1.83, "gap_type": "indirect", "valence_top_at": "near k = (0, 1, 0.25)", "conduction_bottom_at": "zone-boundary point k = (0.5, 0.5, 0)", "least_direct_gap_eV": 2.03, "least_direct_gap_at": "near k = (0, 0.98, 0.22)", "band_gap_with_spin_orbit_eV": 1.72, "least_direct_gap_with_spin_orbit_eV": 1.89}, "structure": {"cell": {"a": 4.149, "b": 15.026, "c": 10.567}, "sites": [["Cs", "4c", 0, 0.2589, 0.25], ["Ag", "4c", 0, 0.5428, 0.25], ["Ce", "4a", 0, 0, 0], ["S", "4c", 0, 0.9446, 0.25], ["S", "8f", 0, 0.3824, 0.5408]], "relaxed_in": "r²SCAN+rVV10", "starting_structure": "a calculated one, made by putting other elements into a structure from the Materials Project or the Crystallography Open Database and relaxing it with the learned potential PET-OMat"}, "ground_state": {"method": "r²SCAN+rVV10", "program": "dft", "energy_above_hull_meV_per_atom": 0, "band_gap_eV": 1.01, "magnetic_order": "none"}, "notes_on_the_results": {"notes": ["The remaining notes are on the crystal's structure and ground state.", "Its Ce comes out tetravalent, with no moment, which is doubtful in a compound without N, O, F or Cl: in our tests Ce was trivalent in all 30 such compounds that had a gap and a measured structure, though most of their formulas ask for that. So the real crystal, if it exists, may have moments on Ce, and then a narrower gap or none, whatever the method's usual error."]}, "run_times": {"this_property": ["HSE06 single point with band energies, 2 runs (12 atoms): 2.1 min (12 k-points, bands at 7 k-points) and 4.3 min (81 k-points, bands at 9 k-points) on 16 vCPUs.", "r²SCAN+SOC single point with band energies (12 atoms, 24 k-points, with a search for the band edges over many further k-points): 16 s on 16 vCPUs (Intel Xeon).", "HSE06+SOC single point with band energies (12 atoms, 12 k-points, bands at 3 k-points): 5.1 min on 16 vCPUs (Intel Xeon).", "r²SCAN single point, 2 runs (12 atoms): 15 s (48 k-points) and 21 s (120 k-points) on 4 vCPUs (Intel Xeon).", "r²SCAN single point with band energies (12 atoms, 48 k-points, bands at 53 k-points): 7 s on 16 vCPUs (AMD EPYC).", "r²SCAN single point with band energies, 2 runs (12 atoms, 48 k-points): 25 s (bands at 28 k-points) and 28 s (bands at 33 k-points) on 4 vCPUs (Intel Xeon).", "Together these used 3.3 vCPU-hours."]}}